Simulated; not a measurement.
{"formula": "GaTe", "space_group": "P6_3/mmc", "property": "electric field gradients and quadrupole couplings", "method": {"name": "r²SCAN+rVV10", "program": "dft", "known_error": "In our tests on 74 crystals, 83 quadrupole couplings of various elements lay typically 10% from the measured ones, and within 25% four times in five, though small ones can be far off."}, "notes": ["The gradients are for atoms at rest. Vzz is the tensor's principal value of largest size. A coupling is the size of eQVzz/h, for the isotope's tabulated quadrupole moment Q (Stone, IAEA, INDC(NDS)-0833, 2021).", "Spin–orbit coupling is left out, which can move the gradients at and beside Te. In our tests it moved some heavy elements' by next to nothing, and Bi's in Bi₂Se₃ by over half.", "The remaining notes are on the crystal's structure and ground state.", "Without spin–orbit coupling, a narrow gap in r²SCAN+rVV10 of a compound of Sb, Te, Hg or Tl can be too wide as well as too narrow."], "values": {"sites": {"Ga": {"Vzz_1e21_V_per_m2": -7.87, "asymmetry": 0.0, "Vzz_axis": "along c (towards a neighbouring Ga)", "isotope": "69Ga", "quadrupole_coupling_size_MHz": 32.6, "highest_NQR_line_MHz": 16.3}, "Te": {"Vzz_1e21_V_per_m2": -16.8, "asymmetry": 0.0}}}, "structure": {"cell": {"a": 4.068, "c": 16.987}, "sites": [["Ga", "4f", "1/3", "2/3", 0.1786], ["Te", "4f", "1/3", "2/3", 0.6044]], "relaxed_in": "r²SCAN+rVV10", "starting_structure": "a calculated one from the Materials Project"}, "ground_state": {"method": "r²SCAN+rVV10", "program": "dft", "energy_above_hull_meV_per_atom": 0, "magnetic_order": "none"}, "notes_on_the_results": {"notes": ["By Löwdin's projections, Ga's p orbital along the axis of Vzz holds 0.77 electrons, and the two across it 0.58 each on average. These counts move charge from anions to cations, so they compare only between sites with like neighbours, and to about 0.03 electron. So small an imbalance says little about the gradient."]}, "run_times": {"this_property": ["r²SCAN+rVV10 single point with electric field gradients (8 atoms, 243 k-points): 6 s on 4 vCPUs (AMD EPYC).", "r²SCAN+rVV10 single point (8 atoms, 243 k-points): 9 s on 4 vCPUs (AMD EPYC).", "Together these used 60 vCPU-seconds."]}}